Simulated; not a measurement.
{"formula": "GaAsO4", "space_group": "P3_121", "property": "refractive index and optical absorption", "method": {"name": "r²SCAN by independent particles, moved to HSE06's gap, without excitons, local fields, phonons or spin–orbit coupling", "program": "dft", "known_error": "In our tests on 54 crystals with direct gaps over 1.2 eV, it missed the refractive index measured below the gap by 3% on average, while Abbe numbers were about a quarter too high, and absorption near the edge was often only half the measured."}, "notes": ["The remaining notes are on the crystal's structure and ground state.", "The gap in r²SCAN is typically 20 to 30% too narrow, by our tests."], "values": {"refractive_index_at_long_wavelengths": 1.68, "electronic_permittivity": 2.83, "refractive_index_at_589_nm": 1.7, "refractive_index_at_589_nm_by_polarisation": {"across c": 1.69, "along c": 1.71}, "birefringence_at_long_wavelengths": 0.019, "birefringence_at_589_nm": 0.019, "abbe_number": 51, "onset_of_direct_absorption_at_1_per_μm_eV": 5.83, "onset_above_band_gap_eV": 0.42, "onset_of_direct_absorption_at_10_per_μm_eV": 6.17, "direct_absorption_at_589_nm_per_μm": 0, "efficiency_of_an_ideal_solar_cell_0.5_μm_thick_by_direct_absorption_percent": 0.0}, "structure": {"cell": {"a": 4.999, "c": 11.441}, "sites": [["Ga", "3a", 0.4511, 0, "1/3"], ["As", "3b", 0.4492, 0, "5/6"], ["O", "6c", 0.0801, 0.6826, 0.2835], ["O", "6c", 0.1015, 0.7044, 0.7949]], "relaxed_in": "r²SCAN", "starting_structure": "a measured one from the Crystallography Open Database"}, "ground_state": {"method": "r²SCAN", "program": "dft", "energy_above_hull_meV_per_atom": 0, "magnetic_order": "none"}, "notes_on_the_results": {"notes": ["Every transition is moved up by 1.29 eV, which makes the least direct gap 5.49 eV, as in HSE06. The band gap in HSE06 is 5.41 eV, and without phonons nothing is absorbed between the two.", "The transition across r²SCAN's least direct gap, at Γ, is weak: its Kane energy 2|p|²/m is 0.43 eV, as a mean over polarisations (0.65 across c and 0.00 along c). That is summed over the 2 transitions within about 0.03 eV of the lowest. The first transition at that point whose mean Kane energy is 1 eV or more lies 0.37 eV higher.", "Direct absorption that is under 1 per μm, but can still matter in a thick piece, begins at the least direct gap of 5.49 eV.", "The polarisations' onsets lie close together: their spread, from where one reaches 1 per μm to where all do, is 0.03 eV.", "Up to 12 eV, the mean ε₂, smoothed, has peaks of 2.1 at 8.4 eV and 2.2 at 9.0 eV.", "The onsets share the error of HSE06's gap. In our tests on crystals other than halides to which it gave 4 to 6 eV, HSE06 missed 14 measured band gaps by 0.4 eV on average, nearly always too narrow, and 28 edges of absorption by as much, either way."]}, "run_times": {"this_property": ["HSE06 single point (18 atoms, 36 k-points): 32 s on 16 vCPUs (Intel Xeon).", "r²SCAN single point with independent-particle optics, 2 runs (18 atoms, 72 k-points): 31 s (1 k-point for the optics, 32 empty bands) and 19 min (54 empty bands) on 4 vCPUs (Intel Xeon).", "Together these used 86 vCPU-minutes."]}}